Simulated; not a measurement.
{"material": "amorphous Sc₁O₁.₂₉N₀.₁₄ on Si", "family": "amorphous insulators on silicon, germanium and other cubic channels", "design": {"channel": "Si", "host": "Sc", "guest": null, "share": 0.3, "nitrogen": 0.1}, "what": "one periodic stack of amorphous Sc₁O₁.₂₉N₀.₁₄ and Si(001), with two interfaces", "formula": "Sc49N9O76Si88", "method": "A stack is periodic, with two abrupt interfaces on Si(001), and has no native oxide, interlayer, hydrogen or fixed charge. The insulator has just enough extra anions to take the electrons of the faces' cut bonds. The insulator was melted and quenched between the faces by the learned potential PET-MAD, with every mass set to 25 u, under restraints that keep the channel whole, its back bonds free of anions, the anions apart and the film unpolarised. Then r²SCAN relaxed it for up to about eight steps at one k-point, with the channel's inner planes held, and lined up the two sides by the potentials at their atoms. The insulator's edges are medians over 6 cells of the glass alone, which PET-MAD quenched and r²SCAN relaxed. They are from PBE0 with 1/ε∞ of exact exchange, in one snapshot of PET-MAD's zero-point and 300 K vibrations. The channel's edges are HSE06's at r²SCAN's lattice, with the valence edge raised as spin–orbit coupling raises r²SCAN's. The code is our DFT code, but for the channel's lattice and spin–orbit shift and the glass's ε∞, which are VASP's.", "check_against_measurements": {"summary": "This method failed its check, against internal photoemission from one group on 12 channels and photoemission from seven groups on silicon. Between channels, a change in the insulator's conduction edge over the channel's valence edge was 0.68 eV off (root mean square), where 0.5 was allowed and predicting no change gives 0.70. A change of insulator was 0.69 eV off for electrons, against 0.64, and 0.87 for holes, against 0.92. Without silica, both were about twice as far off as predicting no change. Against internal photoemission, the conduction edges of insulators other than silica lay 0.5 eV too low on silicon, on average, and 0.5 eV too high on germanium. Barriers for holes were 0.7 eV too high on average, and Al₂O₃'s and HfO₂'s on silicon 0.9 to 2.3 eV too high. Nine of the alloy channels weren't compared, SiGe among them. The channel's gap, which the barrier for electrons subtracts, is unchecked, as are the density, the permittivity and the bonds.", "properties": {}}, "caveats": ["The potential feels no long-range field, and it sets where the ions near the interface end up, and so the interface's dipole. Melting eight pairs again in r²SCAN moved their mean barriers by up to 0.7 eV, and the standard errors leave that out.", "A stack has a gap if r²SCAN gives it over 0.3 eV at its one k-point. The others are averaged in, and the mean is unsound if they are the majority.", "By our own rule, a cell is partly crystallised if its cations' strongest Bragg peak is over half a perfect crystal's. Glassy ones have 0.15 to 0.4 of it, and some lie between.", "The hybrid's gaps of these glasses can miss those of real films by about 2 eV either way. Silica's is 9.9 eV against a measured 8.9 (Afanas'ev and Stesmans, 2000)."], "against_photoemission": "This very pair wasn't compared. In the check's Sc₂O₃ on Si, the insulator's conduction edge over the channel's valence edge is 0.33 eV below one group's measured value, and the barrier for holes is 0.51 eV above what follows from that group's gap of the insulator. Nitrogen moves the valence edge, and this design may miss by another amount.", "this_stack": {"electron_barrier_ev": 1.737, "hole_barrier_ev": 2.201, "r2scan_gap_at_one_k_point_ev": 0.402}, "mean_of_all_stacks": {"electron_barrier_ev": 1.734, "hole_barrier_ev": 2.204, "percent_with_a_gap": 80.0}, "partly_crystallised": false, "strongest_bragg_peak_of_the_cations": 0.262, "mean_atom_of_the_channel_faces": {"bonds_to_insulator_anions": 1.875, "bonds_to_insulator_cations": 0.0, "bonds_along_the_face": 0.125, "share_with_under_four_bonds": 0.0}, "largest_force_left_ev_angstrom": 0.088, "quench_ps": 13.8, "structure_from_learned_potential": {"lattice_angstrom": [[10.88, 0.0, 0.0], [0.0, 10.88, 0.0], [0.0, 0.0, 30.723]], "sites_fractional": [["Si", 0.9753, 0.9668, 0.4472], ["Si", 0.299, 0.295, 0.4367], ["Si", 0.9747, 0.4782, 0.4431], ["Si", 0.2629, 0.7762, 0.447], ["Si", 0.471, 0.9922, 0.4468], ["Si", 0.7762, 0.2735, 0.4508], ["Si", 0.4544, 0.4615, 0.4359], ["Si", 0.7589, 0.7629, 0.442], ["Si", 0.1229, 0.374, 0.3991], ["Si", 0.3752, 0.1278, 0.3967], ["Si", 0.1193, 0.8718, 0.3991], ["Si", 0.366, 0.6283, 0.3998], ["Si", 0.6267, 0.3698, 0.4013], ["Si", 0.8749, 0.1239, 0.404], ["Si", 0.6197, 0.8828, 0.4012], ["Si", 0.8685, 0.6205, 0.3974], ["Si", 0.9995, 0.2448, 0.356], ["Si", 0.2456, 0.9996, 0.3548], ["Si", 0.9982, 0.7452, 0.3544], ["Si", 0.2449, 0.5017, 0.3544], ["Si", 0.5047, 0.2492, 0.3539], ["Si", 0.7489, 0.0039, 0.3564], ["Si", 0.499, 0.7513, 0.356], ["Si", 0.7444, 0.4968, 0.3543], ["Si", 0.125, 0.125, 0.3099], ["Si", 0.375, 0.375, 0.3099], ["Si", 0.125, 0.625, 0.3099], ["Si", 0.375, 0.875, 0.3099], ["Si", 0.625, 0.125, 0.3099], ["Si", 0.875, 0.375, 0.3099], ["Si", 0.625, 0.625, 0.3099], ["Si", 0.875, 0.875, 0.3099], ["Si", 0.0, 0.0, 0.2656], ["Si", 0.25, 0.25, 0.2656], ["Si", 0.0, 0.5, 0.2656], ["Si", 0.25, 0.75, 0.2656], ["Si", 0.5, 0.0, 0.2656], ["Si", 0.75, 0.25, 0.2656], ["Si", 0.5, 0.5, 0.2656], ["Si", 0.75, 0.75, 0.2656], ["Si", 0.125, 0.375, 0.2213], ["Si", 0.375, 0.125, 0.2213], ["Si", 0.125, 0.875, 0.2213], ["Si", 0.375, 0.625, 0.2213], ["Si", 0.625, 0.375, 0.2213], ["Si", 0.875, 0.125, 0.2213], ["Si", 0.625, 0.875, 0.2213], ["Si", 0.875, 0.625, 0.2213], ["Si", 0.0, 0.25, 0.1771], ["Si", 0.25, 0.0, 0.1771], ["Si", 0.0, 0.75, 0.1771], ["Si", 0.25, 0.5, 0.1771], ["Si", 0.5, 0.25, 0.1771], ["Si", 0.75, 0.0, 0.1771], ["Si", 0.5, 0.75, 0.1771], ["Si", 0.75, 0.5, 0.1771], ["Si", 0.125, 0.125, 0.1328], ["Si", 0.375, 0.375, 0.1328], ["Si", 0.125, 0.625, 0.1328], ["Si", 0.375, 0.875, 0.1328], ["Si", 0.625, 0.125, 0.1328], ["Si", 0.875, 0.375, 0.1328], ["Si", 0.625, 0.625, 0.1328], ["Si", 0.875, 0.875, 0.1328], ["Si", 0.0024, 0.9988, 0.0869], ["Si", 0.2551, 0.245, 0.085], ["Si", 0.0039, 0.4973, 0.0867], ["Si", 0.2446, 0.758, 0.0906], ["Si", 0.501, 0.9991, 0.0861], ["Si", 0.751, 0.2499, 0.0896], ["Si", 0.5042, 0.4967, 0.0885], ["Si", 0.7549, 0.7461, 0.0854], ["Si", 0.1292, 0.3703, 0.0413], ["Si", 0.3779, 0.1182, 0.0364], ["Si", 0.1357, 0.8827, 0.0403], ["Si", 0.3725, 0.6311, 0.0517], ["Si", 0.6335, 0.3726, 0.0422], ["Si", 0.8752, 0.1279, 0.0455], ["Si", 0.6317, 0.8753, 0.0416], ["Si", 0.8864, 0.6236, 0.0385], ["Si", 0.9917, 0.2514, 0.9976], ["Si", 0.2814, 0.9703, 0.986], ["Si", 0.0406, 0.7326, 0.997], ["Si", 0.2423, 0.525, 0.0044], ["Si", 0.5322, 0.2239, 0.9958], ["Si", 0.7399, 0.0219, 0.9984], ["Si", 0.482, 0.7599, 0.0048], ["Si", 0.7926, 0.4643, 0.9964], ["O", 0.8404, 0.3283, 0.7656], ["Sc", 0.5826, 0.3899, 0.5977], ["Sc", 0.3402, 0.1288, 0.5409], ["O", 0.8175, 0.9788, 0.9563], ["O", 0.2345, 0.947, 0.8347], ["O", 0.8433, 0.6638, 0.8844], ["O", 0.0096, 0.7866, 0.8322], ["O", 0.0203, 0.0606, 0.8741], ["O", 0.4005, 0.5864, 0.7195], ["N", 0.2239, 0.0038, 0.5713], ["O", 0.4172, 0.7643, 0.8752], ["O", 0.161, 0.7318, 0.5857], ["Sc", 0.6763, 0.3383, 0.809], ["N", 0.5967, 0.42, 0.7377], ["Sc", 0.1272, 0.8802, 0.5354], ["O", 0.345, 0.3464, 0.7243], ["O", 0.4519, 0.8685, 0.6447], ["Sc", 0.7886, 0.1024, 0.6298], ["N", 0.2429, 0.9985, 0.9333], ["Sc", 0.5825, 0.6388, 0.8512], ["Sc", 0.1024, 0.3934, 0.5871], ["O", 0.4667, 0.7594, 0.5522], ["N", 0.4883, 0.512, 0.8938], ["Sc", 0.0628, 0.6216, 0.5339], ["O", 0.9151, 0.0673, 0.792], ["Sc", 0.7918, 0.805, 0.6904], ["O", 0.6884, 0.6729, 0.7189], ["Sc", 0.9165, 0.1929, 0.8403], ["Sc", 0.9873, 0.9908, 0.938], ["Sc", 0.8447, 0.6909, 0.8209], ["O", 0.1381, 0.4085, 0.6496], ["Sc", 0.8448, 0.8586, 0.5814], ["Sc", 0.6147, 0.1355, 0.5438], ["O", 0.4447, 0.87, 0.7289], ["O", 0.361, 0.6292, 0.642], ["Sc", 0.1609, 0.4447, 0.8605], ["Sc", 0.0563, 0.9599, 0.8163], ["O", 0.9653, 0.7862, 0.5417], ["O", 0.4749, 0.9378, 0.8121], ["O", 0.4651, 0.5163, 0.57], ["O", 0.3813, 0.854, 0.9814], ["Sc", 0.0801, 0.7458, 0.6431], ["O", 0.1975, 0.8819, 0.6657], ["O", 0.9673, 0.2553, 0.6065], ["O", 0.4697, 0.4989, 0.4873], ["O", 0.4732, 0.6451, 0.7997], ["O", 0.632, 0.118, 0.9823], ["N", 0.7264, 0.5258, 0.8219], ["Sc", 0.5407, 0.4852, 0.9553], ["O", 0.4744, 0.3936, 0.6539], ["O", 0.7175, 0.995, 0.5682], ["O", 0.4046, 0.1117, 0.6797], ["Sc", 0.5675, 0.544, 0.6869], ["N", 0.0434, 0.1661, 0.9561], ["O", 0.4769, 0.2704, 0.5542], ["Sc", 0.4951, 0.1259, 0.8131], ["Sc", 0.3167, 0.9451, 0.7732], ["O", 0.7016, 0.7306, 0.5752], ["O", 0.2082, 0.7528, 0.4954], ["Sc", 0.436, 0.3139, 0.8866], ["O", 0.0543, 0.5659, 0.4735], ["O", 0.4943, 0.0585, 0.4933], ["O", 0.6982, 0.931, 0.7346], ["Sc", 0.557, 0.9826, 0.6881], ["O", 0.2551, 0.3166, 0.8912], ["Sc", 0.336, 0.6542, 0.5796], ["O", 0.7028, 0.9186, 0.6472], ["Sc", 0.091, 0.1152, 0.5953], ["N", 0.9512, 0.4947, 0.5653], ["O", 0.1507, 0.0208, 0.7492], ["O", 0.6583, 0.148, 0.6866], ["O", 0.5017, 0.2971, 0.9504], ["O", 0.2496, 0.5079, 0.805], ["O", 0.3707, 0.125, 0.7673], ["Sc", 0.3281, 0.0015, 0.6306], ["O", 0.0505, 0.3134, 0.8297], ["O", 0.8936, 0.3609, 0.9818], ["Sc", 0.2919, 0.481, 0.6769], ["Sc", 0.7843, 0.1126, 0.7442], ["Sc", 0.0203, 0.2726, 0.6719], ["Sc", 0.3352, 0.7523, 0.6919], ["Sc", 0.0558, 0.993, 0.695], ["O", 0.0478, 0.999, 0.4914], ["O", 0.6996, 0.4799, 0.5518], ["O", 0.0973, 0.2949, 0.7297], ["O", 0.6946, 0.5016, 0.6403], ["O", 0.4905, 0.3253, 0.8221], ["O", 0.8913, 0.7286, 0.6342], ["Sc", 0.2532, 0.1848, 0.7227], ["Sc", 0.3685, 0.9475, 0.8785], ["O", 0.7827, 0.2997, 0.863], ["O", 0.433, 0.1238, 0.875], ["O", 0.7303, 0.495, 0.9486], ["O", 0.0131, 0.7959, 0.9487], ["O", 0.2113, 0.2523, 0.5686], ["Sc", 0.0242, 0.6838, 0.8941], ["Sc", 0.5874, 0.6272, 0.5298], ["O", 0.9063, 0.1196, 0.6895], ["O", 0.1429, 0.6258, 0.9823], ["O", 0.6876, 0.779, 0.8222], ["O", 0.9728, 0.8283, 0.71], ["Sc", 0.424, 0.4658, 0.7716], ["Sc", 0.3613, 0.4017, 0.532], ["Sc", 0.0724, 0.6994, 0.745], ["O", 0.2071, 0.6307, 0.8802], ["O", 0.2977, 0.2611, 0.4884], ["Sc", 0.1699, 0.1581, 0.9084], ["O", 0.9503, 0.9919, 0.6125], ["O", 0.4711, 0.0412, 0.583], ["O", 0.2202, 0.5125, 0.5529], ["Sc", 0.8044, 0.5856, 0.5986], ["O", 0.0046, 0.4972, 0.8901], ["O", 0.3361, 0.4957, 0.9647], ["Sc", 0.5665, 0.8753, 0.59], ["Sc", 0.8209, 0.4754, 0.8871], ["Sc", 0.8311, 0.3606, 0.5404], ["O", 0.6601, 0.1585, 0.7887], ["Sc", 0.3623, 0.6407, 0.9192], ["Sc", 0.5154, 0.2717, 0.7], ["O", 0.1486, 0.1339, 0.6605], ["O", 0.864, 0.8661, 0.4555], ["O", 0.3686, 0.8828, 0.4531], ["O", 0.1576, 0.6415, 0.6906], ["O", 0.7229, 0.2213, 0.4971], ["Sc", 0.7649, 0.5168, 0.7536], ["Sc", 0.5808, 0.8221, 0.7737], ["Sc", 0.0107, 0.3955, 0.7731], ["O", 0.2345, 0.7682, 0.7678], ["N", 0.88, 0.3783, 0.4695], ["Sc", 0.2995, 0.6833, 0.8223], ["N", 0.9454, 0.5782, 0.7664], ["O", 0.7126, 0.2418, 0.5896], ["O", 0.6834, 0.6965, 0.4797], ["O", 0.5194, 0.6729, 0.9638]]}, "structure_after_r2scan": {"lattice_angstrom": [[10.88, 0.0, 0.0], [0.0, 10.88, 0.0], [0.0, 0.0, 30.723]], "sites_fractional": [["Si", 0.9729, 0.9664, 0.4484], ["Si", 0.2985, 0.2957, 0.4381], ["Si", 0.9727, 0.4761, 0.4457], ["Si", 0.2612, 0.7753, 0.4476], ["Si", 0.4677, 0.9917, 0.448], ["Si", 0.7727, 0.2728, 0.4527], ["Si", 0.4525, 0.4616, 0.4374], ["Si", 0.7576, 0.7627, 0.4442], ["Si", 0.1224, 0.3727, 0.3994], ["Si", 0.3732, 0.1279, 0.3967], ["Si", 0.1173, 0.8717, 0.3998], ["Si", 0.3651, 0.6279, 0.4003], ["Si", 0.6247, 0.3703, 0.4025], ["Si", 0.8728, 0.1235, 0.405], ["Si", 0.6183, 0.8824, 0.4015], ["Si", 0.868, 0.621, 0.3983], ["Si", 0.9976, 0.2443, 0.3569], ["Si", 0.2445, 0.9983, 0.3555], ["Si", 0.9975, 0.7448, 0.3549], ["Si", 0.2444, 0.5012, 0.3548], ["Si", 0.5045, 0.2491, 0.3544], ["Si", 0.7486, 0.003, 0.3569], ["Si", 0.4981, 0.7506, 0.3568], ["Si", 0.7445, 0.4961, 0.3555], ["Si", 0.125, 0.125, 0.3099], ["Si", 0.375, 0.375, 0.3099], ["Si", 0.125, 0.625, 0.3099], ["Si", 0.375, 0.875, 0.3099], ["Si", 0.625, 0.125, 0.3099], ["Si", 0.875, 0.375, 0.3099], ["Si", 0.625, 0.625, 0.3099], ["Si", 0.875, 0.875, 0.3099], ["Si", 0.0, 0.0, 0.2656], ["Si", 0.25, 0.25, 0.2656], ["Si", 0.0, 0.5, 0.2656], ["Si", 0.25, 0.75, 0.2656], ["Si", 0.5, 0.0, 0.2656], ["Si", 0.75, 0.25, 0.2656], ["Si", 0.5, 0.5, 0.2656], ["Si", 0.75, 0.75, 0.2656], ["Si", 0.125, 0.375, 0.2213], ["Si", 0.375, 0.125, 0.2213], ["Si", 0.125, 0.875, 0.2213], ["Si", 0.375, 0.625, 0.2213], ["Si", 0.625, 0.375, 0.2213], ["Si", 0.875, 0.125, 0.2213], ["Si", 0.625, 0.875, 0.2213], ["Si", 0.875, 0.625, 0.2213], ["Si", 0.0, 0.25, 0.1771], ["Si", 0.25, 0.0, 0.1771], ["Si", 0.0, 0.75, 0.1771], ["Si", 0.25, 0.5, 0.1771], ["Si", 0.5, 0.25, 0.1771], ["Si", 0.75, 0.0, 0.1771], ["Si", 0.5, 0.75, 0.1771], ["Si", 0.75, 0.5, 0.1771], ["Si", 0.125, 0.125, 0.1328], ["Si", 0.375, 0.375, 0.1328], ["Si", 0.125, 0.625, 0.1328], ["Si", 0.375, 0.875, 0.1328], ["Si", 0.625, 0.125, 0.1328], ["Si", 0.875, 0.375, 0.1328], ["Si", 0.625, 0.625, 0.1328], ["Si", 0.875, 0.875, 0.1328], ["Si", 0.0015, 0.9992, 0.0876], ["Si", 0.2557, 0.2444, 0.0855], ["Si", 0.0032, 0.4972, 0.0871], ["Si", 0.244, 0.7582, 0.0912], ["Si", 0.5015, 0.9986, 0.0858], ["Si", 0.7515, 0.2496, 0.0898], ["Si", 0.5046, 0.4967, 0.089], ["Si", 0.7545, 0.7462, 0.0854], ["Si", 0.1289, 0.3702, 0.0425], ["Si", 0.3772, 0.118, 0.0362], ["Si", 0.1314, 0.8816, 0.0411], ["Si", 0.3745, 0.6328, 0.0533], ["Si", 0.6315, 0.3718, 0.0426], ["Si", 0.8784, 0.1297, 0.0462], ["Si", 0.6331, 0.8762, 0.041], ["Si", 0.884, 0.6215, 0.0386], ["Si", 0.9937, 0.2536, 0.9979], ["Si", 0.2745, 0.9682, 0.9877], ["Si", 0.0391, 0.7294, 0.9978], ["Si", 0.2439, 0.5248, 0.0079], ["Si", 0.5333, 0.223, 0.996], ["Si", 0.7456, 0.0245, 0.9992], ["Si", 0.4797, 0.7618, 0.0053], ["Si", 0.7891, 0.4624, 0.997], ["O", 0.8152, 0.3225, 0.7635], ["Sc", 0.5736, 0.387, 0.6001], ["Sc", 0.331, 0.1276, 0.5429], ["O", 0.83, 0.9826, 0.9587], ["O", 0.217, 0.9082, 0.8347], ["O", 0.8218, 0.6649, 0.8843], ["O", 0.9883, 0.7866, 0.8323], ["O", 0.0249, 0.0613, 0.8746], ["O", 0.3804, 0.5857, 0.7216], ["N", 0.2143, 0.0001, 0.5736], ["O", 0.4048, 0.7625, 0.8783], ["O", 0.157, 0.7296, 0.587], ["Sc", 0.656, 0.3389, 0.8067], ["N", 0.5771, 0.4265, 0.7402], ["Sc", 0.1237, 0.8766, 0.5357], ["O", 0.3306, 0.3455, 0.7269], ["O", 0.4373, 0.8702, 0.6467], ["Sc", 0.7703, 0.0983, 0.632], ["N", 0.2255, 0.9894, 0.9355], ["Sc", 0.5632, 0.6439, 0.8521], ["Sc", 0.0971, 0.3887, 0.5879], ["O", 0.4591, 0.7573, 0.5542], ["N", 0.477, 0.514, 0.8958], ["Sc", 0.0564, 0.6192, 0.5367], ["O", 0.8858, 0.0717, 0.7975], ["Sc", 0.776, 0.8054, 0.6913], ["O", 0.6705, 0.6743, 0.719], ["Sc", 0.9059, 0.192, 0.8458], ["Sc", 0.0033, 0.9919, 0.9394], ["Sc", 0.8244, 0.6911, 0.8206], ["O", 0.1323, 0.399, 0.6504], ["Sc", 0.8338, 0.857, 0.5823], ["Sc", 0.6066, 0.1358, 0.5446], ["O", 0.4264, 0.8723, 0.7311], ["O", 0.3632, 0.6262, 0.6448], ["Sc", 0.1414, 0.4491, 0.8597], ["Sc", 0.0367, 0.9584, 0.8159], ["O", 0.961, 0.7857, 0.5446], ["O", 0.4541, 0.9467, 0.8145], ["O", 0.459, 0.5147, 0.5719], ["O", 0.3779, 0.8559, 0.9832], ["Sc", 0.0657, 0.7492, 0.642], ["O", 0.1832, 0.8821, 0.6677], ["O", 0.9578, 0.2544, 0.6048], ["O", 0.467, 0.4985, 0.4889], ["O", 0.4514, 0.653, 0.8015], ["O", 0.6369, 0.1202, 0.9827], ["N", 0.7076, 0.5266, 0.8217], ["Sc", 0.5348, 0.4871, 0.9569], ["O", 0.4628, 0.3906, 0.6567], ["O", 0.7061, 0.9942, 0.5699], ["O", 0.3882, 0.1091, 0.6864], ["Sc", 0.5464, 0.549, 0.6865], ["N", 0.0496, 0.1721, 0.956], ["O", 0.4692, 0.2698, 0.5561], ["Sc", 0.4589, 0.1364, 0.8139], ["Sc", 0.2932, 0.9414, 0.7735], ["O", 0.6913, 0.7293, 0.577], ["O", 0.2066, 0.7512, 0.4961], ["Sc", 0.4191, 0.3245, 0.8888], ["O", 0.0533, 0.5614, 0.4763], ["O", 0.4887, 0.0572, 0.4947], ["O", 0.6817, 0.9329, 0.7359], ["Sc", 0.542, 0.9837, 0.6898], ["O", 0.2392, 0.3342, 0.8948], ["Sc", 0.3308, 0.6518, 0.5821], ["O", 0.6862, 0.9181, 0.6484], ["Sc", 0.0772, 0.11, 0.5951], ["N", 0.9434, 0.4954, 0.5687], ["O", 0.12, 0.0109, 0.7529], ["O", 0.6447, 0.1483, 0.6843], ["O", 0.4975, 0.2948, 0.9507], ["O", 0.2317, 0.5155, 0.8059], ["O", 0.3205, 0.1277, 0.7758], ["Sc", 0.3134, 0.0029, 0.6336], ["O", 0.0331, 0.3145, 0.8299], ["O", 0.8918, 0.3604, 0.9833], ["Sc", 0.2827, 0.4766, 0.6774], ["Sc", 0.7656, 0.12, 0.745], ["Sc", 0.0069, 0.2687, 0.6712], ["Sc", 0.3174, 0.7512, 0.6939], ["Sc", 0.0373, 0.99, 0.6954], ["O", 0.0443, 0.9991, 0.4928], ["O", 0.6932, 0.4772, 0.5548], ["O", 0.0768, 0.2923, 0.7298], ["O", 0.6806, 0.5027, 0.6427], ["O", 0.4727, 0.3292, 0.8252], ["O", 0.8769, 0.7291, 0.6357], ["Sc", 0.2356, 0.1886, 0.7236], ["Sc", 0.3483, 0.9405, 0.8784], ["O", 0.7634, 0.2974, 0.861], ["O", 0.3786, 0.1302, 0.876], ["O", 0.7246, 0.4921, 0.9496], ["O", 0.0085, 0.7889, 0.9495], ["O", 0.2033, 0.2465, 0.5699], ["Sc", 0.0037, 0.6858, 0.8929], ["Sc", 0.5821, 0.6258, 0.5318], ["O", 0.8897, 0.1191, 0.6908], ["O", 0.1475, 0.6269, 0.9852], ["O", 0.6693, 0.7823, 0.8234], ["O", 0.9555, 0.826, 0.7112], ["Sc", 0.4032, 0.4735, 0.7733], ["Sc", 0.3567, 0.4019, 0.533], ["Sc", 0.0561, 0.6923, 0.7428], ["O", 0.1902, 0.6325, 0.8819], ["O", 0.2931, 0.2613, 0.4897], ["Sc", 0.1789, 0.1611, 0.9072], ["O", 0.9392, 0.9863, 0.6162], ["O", 0.4603, 0.043, 0.5858], ["O", 0.2142, 0.5095, 0.5555], ["Sc", 0.7934, 0.5849, 0.601], ["O", 0.9832, 0.5007, 0.8883], ["O", 0.3361, 0.492, 0.9681], ["Sc", 0.5537, 0.8769, 0.592], ["Sc", 0.8006, 0.477, 0.8852], ["Sc", 0.8256, 0.3561, 0.5447], ["O", 0.6083, 0.1706, 0.7757], ["Sc", 0.3461, 0.6365, 0.9212], ["Sc", 0.5072, 0.2724, 0.7052], ["O", 0.1343, 0.1302, 0.6612], ["O", 0.8619, 0.8658, 0.4578], ["O", 0.3668, 0.8819, 0.454], ["O", 0.1429, 0.6389, 0.6877], ["O", 0.7199, 0.2206, 0.4991], ["Sc", 0.744, 0.5204, 0.7524], ["Sc", 0.5625, 0.8311, 0.7758], ["Sc", 0.9848, 0.3893, 0.7728], ["O", 0.2185, 0.7637, 0.7638], ["N", 0.8766, 0.3772, 0.471], ["Sc", 0.2767, 0.6936, 0.8235], ["N", 0.9271, 0.5738, 0.7662], ["O", 0.7039, 0.2409, 0.5911], ["O", 0.6833, 0.6964, 0.4822], ["O", 0.5134, 0.6733, 0.9645]]}, "definitions": "The barrier for holes is the channel's valence edge less the insulator's, and that for electrons is the insulator's conduction edge less the channel's. By our own rule, the glass's valence edge passes over one filled level for every 20 anions, which in oxides usually puts it 0.2 to 0.7 eV under the highest, and with nitrogen can put it further. Its conduction edge passes over up to as many empty levels that are spread over fewer than ten atoms.", "run_times": ["r²SCAN and HSE06 on the channel's crystal in our DFT code (8 atoms): 26 s on 16 vCPUs (Intel Xeon).", "melt, quench and vibrations of the glass with PET-MAD, 6 runs (107 atoms): 2,250 to 2,379 s each on 4 vCPUs (AMD EPYC).", "r²SCAN relaxation of the glass in our DFT code, 6 runs (107 atoms): 133 to 619 s each on 16 vCPUs (AMD EPYC, Intel Xeon).", "levels of the glass in our DFT code, once with HSE06 and twice with dielectric-dependent PBE0, 6 runs (107 atoms): 190 to 621 s each on 16 vCPUs (AMD EPYC, Intel Xeon).", "melt and quench of the insulator on the channel with PET-MAD, 10 runs (222 atoms): 523 to 1,394 s each on 16 vCPUs (AMD EPYC, Intel Xeon).", "r²SCAN relaxation of the stack in our DFT code, 10 runs (222 atoms): 98 to 248 s each on 16 vCPUs (AMD EPYC, Intel Xeon)."]}